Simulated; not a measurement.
{"formula": "Na2PdIBr6", "space_group": "P1", "property": "magnetic ground state among collinear orders", "method": {"name": "r²SCAN+rVV10", "program": "dft", "known_error": "On insulators without a U in our tests, it told rightly whether a magnet has a net moment or is an antiferromagnet in 124 of 135, missed measured ordered moments by 0.4 μB on average, and gave an order to 9 of 22 that really have none. Its competing phases and elements may have used any of our builds. Put on one zero, their energies agreed within 0.13 meV per atom in nine of ten, but about one magnetic run in fifty ended in another state."}, "notes": ["The moments are spins alone, and a site's is that within a sphere whose radius is about 0.4 of its atom's shortest bond.", "A label such as Br3 counts that element's sites, in the structure's order.", "The values with spin–orbit coupling rest on a further run, with no atom moved and the spins started along c. All the others leave it out.", "Without a U, the gap in r²SCAN+rVV10 of a compound with moments on an open d shell can be several times too narrow."], "caution": "Some of these results are doubtful; see the notes after them.", "structure": {"cell": {"a": 6.89, "b": 7.298, "c": 7.976, "alpha": 106.29, "beta": 103.69, "gamma": 117.68}, "sites": [["Na", "1a", 0, 0, 0], ["Na", "1a", 0.3653, 0.9683, 0.5381], ["Pd", "1a", 0.0599, 0.3539, 0.5501], ["I", "1a", 0.5669, 0.3626, 0.052], ["Br", "1a", 0.1779, 0.7483, 0.7609], ["Br", "1a", 0.223, 0.4947, 0.3327], ["Br", "1a", 0.5209, 0.4881, 0.7641], ["Br", "1a", 0.6089, 0.2227, 0.3313], ["Br", "1a", 0.8847, 0.2044, 0.7614], ["Br", "1a", 0.9454, 0.9608, 0.3447]], "relaxed_in": "r²SCAN+rVV10", "starting_structure": "a calculated one from the Alexandria database"}, "values": {"magnetic_order": "antiferromagnetic", "kind_of_order_is_decided_in_this_method": false, "net_moment_μB_per_formula_unit": 0.0, "site_moments_μB": {"Pd": [0.51, -0.51], "Br3": [0.12, -0.12], "Br4": [0.13, -0.13]}, "with_spin_orbit": {"sizes_of_spin_moments_μB": {"Pd": 0.5}}, "without_it_on_the_same_k_points": {"sizes_of_spin_moments_μB": {"Pd": 0.51}}, "list_of_orders": [{"order": "the ground state's order (spins opposed in none of the Pd–Pd pairs at 6.89 Å, all at 7.30 Å and all at 7.68 Å)", "energy_meV_per_magnetic_atom": -0.6}, {"order": "spins opposed in all of the Pd–Pd pairs at 6.89 Å, none at 7.30 Å and none at 7.68 Å", "energy_meV_per_magnetic_atom": -0.6}, {"order": "spins opposed in all of the Pd–Pd pairs at 6.89 Å, all at 7.30 Å and all at 7.68 Å", "energy_meV_per_magnetic_atom": -0.3}, {"order": "parallel spins", "energy_meV_per_magnetic_atom": 0}]}, "ground_state": {"method": "r²SCAN+rVV10", "program": "dft", "energy_above_hull_meV_per_atom": 82}, "notes_on_the_results": {"notes": ["By their coarse meshes of k-points, the list's energies can be several meV off.", "The magnetic order is undecided, since the lowest states are too close to rank with confidence. One of them has a net moment of 1.0 μB per formula unit, and the values are for another. Spins are parallel out to 6.89 Å, and opposed in all of the Pd–Pd pairs at 7.30 Å and in all at 7.35 Å. The spins form alternating (010) layers, 5.8 Å apart. With its spins parallel, the net moment is 1.00 μB per formula unit, which counts the spin outside the spheres too.", "This is the lowest state found from 13 collinear starts. The list's distances and energies, per Pd, are from rougher runs with fewer k-points, on the structure relaxed from parallel spins. With the full k-points, and relaxed only where that promised a gain, this state lies 0.6 meV per Pd below parallel spins. Relaxing this order promised next to no gain, so its structure is the one to which the parallel start relaxed. In the rougher runs, an opposed order at −0.6 meV per Pd has a gap in r²SCAN+rVV10 that is 0.17 eV wider than parallel spins'. The list leaves out further states, from +3.5 up."]}}